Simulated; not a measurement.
{"formula": "Y6SeO12", "space_group": "R-3", "property": "point defect", "of": {"defect": "Mg on Y's site"}, "method": {"name": "r²SCAN supercell at one k-point, searched from several starting structures in PBEsol, corrected for its size, and set against HSE06's band edges", "program": "VASP 6.6.1, with our DFT code for the band edges and the permittivity, and pydefect 0.10.1 for the correction", "known_error": "Twenty-four acceptors' levels were 0.26 eV from measured ones on average, and mostly too deep; formation energies were 0.5 eV off for Schottky and Frenkel pairs, nearly all in halides, and a like calculation of neutral oxygen vacancies was 0.8 eV off."}, "notes": ["Charges from +1 to −1 were calculated, in a supercell of 76 atoms whose images lie 9.7 Å apart. There, at one mean-value k-point, away from Γ, VASP relaxed nine defect structures with PBEsol, and then, with r²SCAN, the best at each charge that the defect held. A relaxation stops, often at its first step in the second functional, once it is predicted to gain under 4 meV more in the first or 8 meV in the second, and that gain is counted. One that runs out of steps may have up to 50 meV left. The size correction (after Kumagai and Oba) uses a static permittivity of 14.3 to 15.6 by axis.", "This Mg has no valence electron left to give once the defect's charge is −1, so at +1 the further holes are on the host's atoms. Only the nearest neighbours are listed, so longer bonds may be left out. HSE06 often makes so wide a gap too narrow, by a few tenths of an eV or, in the widest, by over 2 eV, so levels may lie further from one edge or both than is given, and one just inside the true gap may be missed. The edges' error also passes into the formation energies of charged states, and of those with a shallow or localised carrier.", "The remaining notes are on the crystal's structure and ground state.", "The gap in r²SCAN is typically 20 to 30% too narrow, by our tests."], "caution": "Some of these results are doubtful; see the notes after them.", "values": {"host_band_gap_eV": 3.92, "stable_charges": [1, -1], "further_charges_may_be_stable": true, "transition_levels": [{"charges": "+1/-1", "above_valence_band_eV": 1.16, "below_conduction_band_eV": 2.75}], "formation_energy_with_fermi_level_at_valence_band_top_eV": {"+1": 0.64, "0": 1.8, "-1": 2.96}, "formation_energy_with_fermi_level_in_mid_gap_eV": 1.0, "growth_for_these_energies": {"chemical_potentials_from_elements_at_0_K_eV": {"Mg": -5.32, "Y": -8.73}, "in_equilibrium_with": ["the phases into which the crystal would decompose, in its place", "solid Y₂O₃ from the Materials Project", "solid Y₂O₂(SeO₄) (structure by analogy)", "solid MgO from the Materials Project", "solid Y₂(SeO₃)₃ (structure by analogy)"]}, "capture_of_a_carrier": {"charge_before": 0, "captures": "electron", "zero_phonon_line_eV": 2.75, "relaxation_energy_eV": 1.31, "mean_phonon_energy_meV": 56, "huang_rhys_factor": 23.3, "classical_barrier_to_nonradiative_capture_eV": 0.39, "emission_peak_if_radiative_eV": 1.44, "emission_width_at_300_K_eV": 0.72}}, "structure": {"cell": {"a": 9.664, "c": 9.29}, "sites": [["Y", "18f", 0.045, 0.2554, 0.6456], ["Se", "3a", 0, 0, 0], ["O", "18f", 0.0337, 0.2266, 0.4033], ["O", "18f", 0.0436, 0.1772, 0.8925]], "relaxed_in": "r²SCAN", "starting_structure": "a guess, made by putting other elements into another crystal's structure, and relaxing or resizing it with learned potentials"}, "ground_state": {"method": "r²SCAN", "program": "our DFT code", "energy_above_hull_meV_per_atom": 8, "magnetic_order": "none"}, "notes_on_the_results": {"notes": ["Aligned by the mean electrostatic potential, HSE06's valence-band top lies 0.77 eV below r²SCAN's, and its conduction-band bottom 0.42 eV above r²SCAN's, whose gap is 2.72 eV with the supercell's settings. Unless it is said below, a deep level stays put while those edges move, so its depth changes by that edge's shift.", "The level (+1/−1) takes more than one electron at once, but there the charge 0 lies 0.00 eV higher, so near that a negative U isn't shown.", "At a charge of −1, it has 5 O at 2.01 to 2.48 Å, where Y had 7 O at 2.17 to 2.61 Å (of which 2 O are now 2.82 to 3.08 Å away), and lies 0.3 Å off the site. At a charge of +1, it has 5 O at 1.93 to 2.36 Å, where Y had 7 O at 2.17 to 2.61 Å (of which 2 O are now 3.01 to 3.07 Å away), and lies 0.6 Å off the site, and one O atom has moved 0.8 Å towards the defect's site, and two O have formed a bond of 1.53 Å.", "By these energies the crystal can't form from O₂ at 1000 K and 1 bar (−1.10 eV for O), so, of the growths that its competing phases allow, the one that needs the least of that gas is taken, whether or not it is the best. These energies put the crystal 8 meV per atom above its competing phases of other formulas, which is within the functional's error, so it is taken as level with them, which narrows the chemical potentials' range or fixes them.", "At a charge of 0 the defect can capture an electron from the conduction-band bottom, which frees 2.75 eV. The atoms then move, by 3.0 amu^½ Å in mass-weighted distance, and give 1.31 eV to phonons, so the emission peaks at 1.44 eV. Of that relaxation, 0.33 eV is the correction for the cell's size, mostly for the ions' polarisation beyond it. The motion and its forces are only those within the cell. By the forces that set off that motion, the phonons' mean energy is 56 meV, and so the Huang–Rhys factor is 23. That makes the band 0.64 eV wide at half its height in the cold, and 0.72 eV at 300 K. The two states' parabolas cross 0.39 eV up, which is the classical barrier to capture without light. Any error in HSE06's gap passes into these energies. This capture is at the level (0/−1), 1.16 eV above the valence-band top and 2.75 eV below the conduction-band bottom. That isn't among the levels above, since the state at a charge of 0 misses being stable by 0.00 eV where it comes nearest. In that state, with one unpaired electron and 80% of the atoms' spin on two O, it has 5 O at 1.98 to 2.23 Å, where Y had 7 O at 2.17 to 2.61 Å (of which 2 O are now 2.99 to 3.04 Å away), and lies 0.4 Å off the site. Stiff modes rule the phonons' mean energy, so the Huang–Rhys factor is a lower bound. The electron is taken from its band's edge, though by this method it first traps itself in this crystal, by perhaps 1.00 eV, which would lower the zero-phonon line by as much. In our tests in GaN, this method's emission peaks were 0.15 to 0.9 eV too low.", "With the Fermi level less than 0.96 eV below the conduction-band bottom its energy is below zero, so it would form until it had pushed the Fermi level back."]}, "run_times": {"this_property": ["Our DFT code, r²SCAN single point (19 atoms, 54 k-points): 7 s on 4 vCPUs (Intel Xeon).", "Our DFT code, HSE06 single point with band energies (19 atoms, 54 k-points, bands at 1 k-point): 68 s on 16 vCPUs (Intel Xeon).", "Our DFT code, r²SCAN single point with band energies (19 atoms, 100 k-points, bands at 4 k-points): 12 s on 4 vCPUs (Intel Xeon).", "Our DFT code, r²SCAN DFPT Γ-point phonons, permittivity and Born charges with their ground state (19 atoms, 81 k-points, further k-points of its own for the field's response): 54 s on 16 vCPUs (AMD EPYC).", "pydefect, finite-size charge corrections, 10 runs: 2 to 3 s each on 4 vCPUs (AMD EPYC), summing to 27 s.", "Its runs, timed or not, include those on the perfect crystal, and any on an element, but not those behind its hull of competing phases."]}}